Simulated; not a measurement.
{"formula": "Pb2SiO4", "space_group": "C2/c", "property": "relaxed structure and formation energy", "method": {"name": "r²SCAN", "program": "dft", "known_error": "On oxides and halides in our tests, it missed measured formation enthalpies by 0.07 eV per atom and volumes by 1% on average. Its competing phases and elements may have used any of our builds. Put on one zero, their energies agreed within 0.13 meV per atom in nine of ten, but about one magnetic run in fifty ended in another state."}, "notes": ["The values with spin–orbit coupling rest on a further run, with no atom moved. All the others leave it out. In our tests on four compounds of Pb, formation energies lay 0.12 eV per atom below measured enthalpies on average without the coupling, and 0.03 below with it.", "The hull is built from a list of measured and predicted phases of these elements, in the same method. Most of those were relaxed by a learned potential and then loosely by DFT, which in a few left the potential's cell as it was.", "Without spin–orbit coupling, which lowers free atoms of Tl, Pb, Bi and Po, the cohesive energy is too high.", "A label such as Pb1 counts that element's sites, in the structure's order.", "The formation energy is relative to fcc Pb, diamond Si and O₂ molecules.", "The gap in r²SCAN is typically 20 to 30% too narrow, by our tests.", "With spin–orbit coupling a gap in r²SCAN is usually too narrow, so it needn't be nearer the real one than the gap without."], "caution": "Some of these results are doubtful; see the notes after them.", "structure": {"cell": {"a": 12.248, "b": 7.605, "c": 19.495, "beta": 96.88}, "sites": [["Pb", "8f", 0.1207, 0.1256, 0.4835], ["Pb", "8f", 0.1243, 0.3761, 0.9912], ["Pb", "8f", 0.1994, 0.1229, 0.1552], ["Pb", "8f", 0.2323, 0.3737, 0.6573], ["Si", "8f", 0.0234, 0.1595, 0.8305], ["Si", "8f", 0.0234, 0.4106, 0.3306], ["O", "4e", 0, 0.343, 0.25], ["O", "4e", 0, 0.9079, 0.25], ["O", "8f", 0.0311, 0.3746, 0.8284], ["O", "8f", 0.0792, 0.3558, 0.1281], ["O", "8f", 0.0795, 0.1059, 0.6286], ["O", "8f", 0.1389, 0.0868, 0.8687], ["O", "8f", 0.1392, 0.3387, 0.3688], ["O", "8f", 0.2031, 0.376, 0.543], ["O", "8f", 0.2047, 0.1265, 0.0427]], "relaxed_in": "r²SCAN", "before_relaxation": {"source": "a measured one from the Crystallography Open Database", "space_group": "C2", "cell": {"a": 12.24, "b": 7.64, "c": 19.43, "beta": 99.33}, "sites": [["Pb", "4c", 0.1227, 0, 0.2447], ["Pb", "4c", 0.1227, 0.25, 0.7447], ["Pb", "4c", 0.124, 0.5041, 0.2446], ["Pb", "4c", 0.124, 0.7541, 0.7446], ["Pb", "4c", 0.2274, 0.513, 0.0904], ["Pb", "4c", 0.2274, 0.763, 0.5904], ["Pb", "4c", 0.2328, 0.5004, 0.9096], ["Pb", "4c", 0.2328, 0.7504, 0.4096], ["Si", "4c", 0.001, 0.0405, 0.417], ["Si", "4c", 0.001, 0.2905, 0.917], ["Si", "4c", 0.001, 0.4765, 0.415], ["Si", "4c", 0.001, 0.7265, 0.915], ["O", "2a", 0, 0.2425, 0], ["O", "2a", 0, 0.7695, 0], ["O", "2b", 0, 0.5195, 0.5], ["O", "2b", 0, 0.9925, 0.5], ["O", "4c", 0.001, 0.2595, 0.405], ["O", "4c", 0.001, 0.5095, 0.905], ["O", "4c", 0.109, 0.2325, 0.881], ["O", "4c", 0.109, 0.5315, 0.381], ["O", "4c", 0.109, 0.7815, 0.881], ["O", "4c", 0.109, 0.9825, 0.381], ["O", "4c", 0.122, 0.2315, 0.124], ["O", "4c", 0.122, 0.9815, 0.624], ["O", "4c", 0.125, 0.5375, 0.621], ["O", "4c", 0.125, 0.7875, 0.121], ["O", "4c", 0.224, 0.7385, 0.298], ["O", "4c", 0.224, 0.9885, 0.798], ["O", "4c", 0.227, 0.2385, 0.293], ["O", "4c", 0.227, 0.4885, 0.793]]}}, "values": {"formation_energy_eV_per_atom": -2.053, "energy_above_hull_meV_per_atom": 0, "cohesive_energy_eV_per_atom": 5.15, "band_gap_eV": 3.13, "gap_is_direct": true, "least_direct_gap_eV": 3.13, "density_g_per_cm3": 7.46, "volume_Å3_per_atom": 16.1, "magnetic_order": "none", "formation_energy_with_spin_orbit_eV_per_atom": -1.975, "band_gap_with_spin_orbit_eV": 2.99, "least_direct_gap_with_spin_orbit_eV": 2.99, "dimensions_of_bonding": 3, "is_polar": false, "nearest_neighbours_Å": {"Si–O": 1.62, "Pb–O": 2.2}, "neighbours": {"Pb1": "6 O (3 at 2.28 to 2.40 and 3 at 2.79 to 2.94 Å)", "Pb2": "4 O (3 at 2.27 to 2.31 and 1 at 2.79 Å) [PbO₄, all to one side, with angles of 70 to 125°; 3 more O at 3.24 to 3.27 Å]", "Pb3": "5 O (3 at 2.20 to 2.32 and 2 at 3.00 to 3.04 Å) [distorted PbO₃ trigonal pyramid; 1 more O at 3.28 Å]", "Pb4": "5 O (3 at 2.21 to 2.36 and 2 at 2.78 to 2.80 Å) [1 more O at 3.27 Å]", "Si1 and Si2": "4 O at 1.62 to 1.64 Å [SiO₄ tetrahedron]", "O1 and O2": "2 Si at 1.64 Å (144° apart)", "O3": "2 Si at 1.64 Å (172° apart)", "O4, O5 and O7": "1 Si at 1.62 to 1.63 Å and 3 Pb (1 at 2.30 to 2.35 and 2 at 2.78 to 3.00 Å)", "O6": "1 Si at 1.62 Å and 2 Pb at 2.36 and 2.79 Å", "O8 and O9": "4 Pb at 2.20 to 2.40 Å"}, "shortest_distances_of_other_pairs_Å": {"Si–Si": 3.12, "Pb–Pb": 3.46, "Pb–Si": 3.51}, "lowest_mixture_of_other_formulas": [{"formula": "Pb3Si2O7", "space_group": "R-3c", "share_of_atoms": 0.857, "formation_energy_eV_per_atom": -2.186, "structure_is_from": "the Materials Project"}, {"formula": "PbO", "space_group": "P4/nmm", "share_of_atoms": 0.143, "formation_energy_eV_per_atom": -1.248, "structure_is_from": "the Materials Project"}], "energy_above_that_mixture_meV_per_atom": -1}, "measured": ["The calculation began from the structure of COD 2106901 (Acta Crystallographica B 37, 303, 1981).", "Measured on Pb2SiO4 (P2/m): density 7600 kg/m³.", "Measured on Pb2SiO4 (monoclinic): density 7.6 g/cm³ (298 K).", "Measured on Pb2SiO4 (phase not stated): formation enthalpy -329.3 kcal/mol (298 K).", "Measured on Pb2SiO4 (phase not stated): formation enthalpy -1363.1 kJ/mol, or -2.0182 eV/atom (298 K).", "Measured on Pb2SiO4 (phase not stated): formation enthalpy -312.7 kcal/mol, or -1.937 eV/atom (298 K).", "Measured on SiPb2O4 (C2): volume 16.01 Å³/atom (diffraction)."], "notes_on_the_results": {"notes": ["DFT reaches this structure both by itself and after a learned potential has taken the relaxation's first steps. No distortion of lower symmetry was looked for, except any that an order of spins or orbitals brings, so the crystal may be unstable against one.", "Its formula gives only the ratio of its atoms. Judged by their distances, some form Si4O12 groups.", "The crystal's relaxation began in space group C2 with 56 atoms in the primitive cell, and ended within 0.03 Å of the higher symmetry of space group C2/c.", "Through its 4 to 6 O, each Pb shares a face with 0 to 1 Pb, edges with 4 Pb, and corners with 0 to 4 Pb (Pb–O–Pb 108 to 131°) and 1 to 4 Si. Through its 4 O, each Si shares corners with 6 Pb and 2 Si (Si–O–Si 144 to 172°).", "No other structure of this formula was found to lie lower.", "No moments survive from a start with parallel spins.", "The band gap is direct, at the zone-boundary point k = (1, 0, 0). Here k is in the reciprocal axes of the conventional cell.", "Its band edges weren't searched for again with spin–orbit coupling, so its gap with that may be too wide."]}, "run_times": {"relaxation_and_ground_state": ["The learned potential PET-MAD, first guess at the structure, which DFT may not use (56 atoms): 28 s on 4 vCPUs (AMD EPYC).", "r²SCAN single point, 3 runs (56 atoms): from 16 s (9 k-points) to 42 s (15 k-points, spin-polarised) on 16 vCPUs (Intel Xeon), summing to 97 s.", "r²SCAN relaxation, 4 runs (56 atoms): from 35 s (15 k-points, 13 steps) to 68 s (15 k-points, 11 steps) on 16 vCPUs, summing to 3.1 min.", "r²SCAN single point with band energies, 2 runs (56 atoms, 15 k-points): 39 s (bands at 14 k-points) and 2.1 min (bands at 48 k-points) on 16 vCPUs (Intel Xeon).", "r²SCAN+SOC single point with band energies (56 atoms, 9 k-points, bands at 9 k-points): 3.1 min on 16 vCPUs (Intel Xeon).", "Together these used 2.9 vCPU-hours."]}}